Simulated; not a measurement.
{"formula": "AgNiCo3O8", "space_group": "C2/m", "property": "a calculation that gave no result", "of": {"calculation": "the electrons' response", "settings": {"functional": "hse06"}}, "method": {"name": "the electrons' response in HSE06, for the crystal as relaxed in r²SCAN+U (U = 2.4 eV on Ni and 2.3 eV on Co)", "program": "dft"}, "notes": ["The remaining notes are on the crystal's structure and ground state.", "In our tests on oxides, the gap in r²SCAN with a U missed measured ones by 0.5 eV on average, and was about as often too wide as too narrow.", "r²SCAN+U can choose the wrong magnetic order, or give one to a crystal that really has none.", "With a U, an order of the d orbitals can distort a crystal far more than it really does."], "structure": {"cell": {"a": 9.817, "b": 5.621, "c": 5.834, "beta": 112.4}, "sites": [["Ag", "2a", 0, 0, 0], ["Ni", "2d", 0, 0.5, 0.5], ["Co", "2c", 0, 0, 0.5], ["Co", "4f", 0.25, 0.25, 0.5], ["O", "4i", 0.207, 0, 0.6735], ["O", "4i", 0.2951, 0, 0.3291], ["O", "8j", 0.0451, 0.2398, 0.3141]], "relaxed_in": "r²SCAN+U (U = 2.4 eV on Ni and 2.3 eV on Co)", "starting_structure": "a calculated one, made by putting other elements into a structure from the Materials Project or the Crystallography Open Database and relaxing it with the learned potential PET-OMat"}, "ground_state": {"method": "r²SCAN+U", "program": "dft", "energy_above_hull_meV_per_atom": 108, "magnetic_order": "antiferromagnetic"}, "notes_on_the_results": {"notes": ["The electrons, or their response, did not reach self-consistency.", "The remaining notes are on the crystal's structure and ground state.", "The crystal's relaxation began in space group R-3m with 13 atoms in the primitive cell, and didn't keep that symmetry."]}, "run_times": {"this_calculation": ["HSE06 single point (26 atoms, 32 k-points, spin-polarised): 21 min on 16 vCPUs (AMD EPYC).", "HSE06 DFPT permittivity and Born charges with their ground state, stopped by an error, 2 runs (26 atoms, 32 k-points, spin-polarised): 20 to 33 min each on 32 vCPUs.", "Together these used 34 vCPU-hours."]}}